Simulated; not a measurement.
{"series": "abstraction by a radical, as the face changes (reaction: SiH₃(g) + H* → SiH₄(g); crystal: 4H-SiC; cover of the other sites: H)", "what_changes": "the face", "about": "These values are gathered from the members' own records, and the series may have further members that aren't given here. A pair of members is compared in the methods that have both. The methods disagree on it if two put it in opposite orders, each by more than any stated margin, and it's otherwise too close to tell if one is within that margin. Signs are counted likewise. A percentage is null where the mean size is within the margin. Agreement between methods doesn't show that they're right.", "quantities": [{"quantity": "the barrier from the lowest earlier minimum on the surface to the saddle, in eV", "methods_and_checks": ["Plane-wave PAW DFT on slabs in the DFT code, with no zero-point terms. A learned potential proposed the structures, r²SCAN+rVV10 converged them, and any other method is a single point on those. This sort of step missed our check against measurements. Against 3 measured activation energies for an H atom to take hydrogen from silicon or diamond, with zero-point terms added and the lowest of our mechanisms for each, r²SCAN+rVV10 was off by 0.15 eV on average (131% of their mean size), and too low in each. Most of that error is diamond's, as silicon has almost no barrier. RPBE has no dispersion term, so can put a state that dispersion binds, as it does a large adsorbed molecule, far too high. The methods' agreement is therefore also counted without it. A value “on a cluster” is a hybrid's on the slab, corrected to the named method on a cluster that is cut from it, and so isn't independent of that hybrid's."], "members": [{"member": "(000-1) with bilayer steps, at a surface Si atom at a step's edge", "note": "Its own record lists a doubt.", "r²SCAN+rVV10": 0.15, "CCSD(T) on a cluster": 0.35, "HSE06-D3(BJ)": 0.18, "rev-vdW-DF2": 0.09, "RPBE": 0.12, "ωB97M-V": 0.31}, {"member": "(0001) with bilayer steps, at a surface C atom at a step's edge", "note": "Its own record lists a doubt.", "r²SCAN+rVV10": 0.65, "CCSD(T) on a cluster": 0.8, "HSE06-D3(BJ)": 0.69, "rev-vdW-DF2": 0.6, "RPBE": 0.76, "ωB97M-V": 0.77}, {"member": "(0001), at a surface Si atom", "note": "Its own record lists a doubt.", "r²SCAN+rVV10": 0.17, "CCSD(T) on a cluster": 0.38, "HSE06-D3(BJ)": 0.16, "rev-vdW-DF2": 0.1, "RPBE": 0.18, "ωB97M-V on a cluster": 0.31}, {"member": "(11-20), at a surface Si atom", "note": "Its own record lists a doubt.", "r²SCAN+rVV10": 0.19, "CCSD(T) on a cluster": 0.4, "HSE06-D3(BJ)": 0.2, "rev-vdW-DF2": 0.11, "RPBE": 0.14, "ωB97M-V": 0.34}], "agreement": {"margin": 0.03, "all methods but CCSD(T) on a cluster and RPBE and ωB97M-V on a cluster": {"on_each_member's_sign": {"agree": 4, "disagree": 0}, "on_each_pair's_order": {"agree": 3, "disagree": 0, "too_close_to_tell": 3}}, "all methods": {"on_each_member's_sign": {"agree": 4, "disagree": 0}, "on_each_pair's_order": {"agree": 3, "disagree": 1, "too_close_to_tell": 2}}, "HSE06-D3(BJ) against r²SCAN+rVV10": {"on_each_member's_sign": {"agree": 4, "disagree": 0}, "on_each_pair's_order": {"agree": 3, "disagree": 0, "too_close_to_tell": 3}, "mean_difference": 0.0175, "mean_absolute_difference_as_percent_of_the_mean_size": 7.8, "mean_absolute_difference_in_changes_between_members_as_percent_of_their_mean_size": 11.2}, "rev-vdW-DF2 against r²SCAN+rVV10": {"on_each_member's_sign": {"agree": 4, "disagree": 0}, "on_each_pair's_order": {"agree": 3, "disagree": 0, "too_close_to_tell": 3}, "mean_difference": -0.065, "mean_absolute_difference_as_percent_of_the_mean_size": 22.4, "mean_absolute_difference_in_changes_between_members_as_percent_of_their_mean_size": 6.6}, "ωB97M-V against r²SCAN+rVV10": {"on_each_member's_sign": {"agree": 3, "disagree": 0}, "on_each_pair's_order": {"agree": 2, "disagree": 0, "too_close_to_tell": 1}, "mean_difference": 0.143, "mean_absolute_difference_as_percent_of_the_mean_size": 43.4, "mean_absolute_difference_in_changes_between_members_as_percent_of_their_mean_size": 8.0}, "CCSD(T) on a cluster against r²SCAN+rVV10": {"on_each_member's_sign": {"agree": 4, "disagree": 0}, "on_each_pair's_order": {"agree": 4, "disagree": 0, "too_close_to_tell": 2}, "mean_difference": 0.193, "mean_absolute_difference_as_percent_of_the_mean_size": 66.4, "mean_absolute_difference_in_changes_between_members_as_percent_of_their_mean_size": 12.5}, "RPBE against r²SCAN+rVV10": {"on_each_member's_sign": {"agree": 4, "disagree": 0}, "on_each_pair's_order": {"agree": 3, "disagree": 0, "too_close_to_tell": 3}, "mean_difference": 0.01, "mean_absolute_difference_as_percent_of_the_mean_size": 17.2, "mean_absolute_difference_in_changes_between_members_as_percent_of_their_mean_size": 34.2}}}, {"quantity": "the largest rise on the whole way from the reactants to the products, any desorption included, in eV", "methods_and_checks": ["Plane-wave PAW DFT on slabs in the DFT code, with no zero-point terms. A learned potential proposed the structures, r²SCAN+rVV10 converged them, and any other method is a single point on those. This sort of step missed our check against measurements. Against 3 measured activation energies for an H atom to take hydrogen from silicon or diamond, with zero-point terms added and the lowest of our mechanisms for each, r²SCAN+rVV10 was off by 0.15 eV on average (131% of their mean size), and too low in each. Most of that error is diamond's, as silicon has almost no barrier. RPBE has no dispersion term, so can put a state that dispersion binds, as it does a large adsorbed molecule, far too high. The methods' agreement is therefore also counted without it. A value “on a cluster” is a hybrid's on the slab, corrected to the named method on a cluster that is cut from it, and so isn't independent of that hybrid's."], "members": [{"member": "(000-1) with bilayer steps, at a surface Si atom at a step's edge", "note": "Its own record lists a doubt.", "r²SCAN+rVV10": 0.19, "CCSD(T) on a cluster": 0.35, "HSE06-D3(BJ)": 0.3, "rev-vdW-DF2": 0.21, "RPBE": 0.21, "ωB97M-V": 0.31}, {"member": "(0001) with bilayer steps, at a surface C atom at a step's edge", "note": "Its own record lists a doubt.", "r²SCAN+rVV10": 0.65, "CCSD(T) on a cluster": 0.8, "HSE06-D3(BJ)": 0.84, "rev-vdW-DF2": 0.66, "RPBE": 0.84, "ωB97M-V": 0.77}, {"member": "(0001), at a surface Si atom", "note": "Its own record lists a doubt.", "r²SCAN+rVV10": 0.17, "CCSD(T) on a cluster": 0.38, "HSE06-D3(BJ)": 0.2, "rev-vdW-DF2": 0.13, "RPBE": 0.24, "ωB97M-V on a cluster": 0.31}, {"member": "(11-20), at a surface Si atom", "note": "Its own record lists a doubt.", "r²SCAN+rVV10": 0.19, "CCSD(T) on a cluster": 0.4, "HSE06-D3(BJ)": 0.26, "rev-vdW-DF2": 0.18, "RPBE": 0.21, "ωB97M-V": 0.34}], "agreement": {"margin": 0.03, "all methods but CCSD(T) on a cluster and RPBE and ωB97M-V on a cluster": {"on_each_member's_sign": {"agree": 4, "disagree": 0}, "on_each_pair's_order": {"agree": 3, "disagree": 0, "too_close_to_tell": 3}}, "all methods": {"on_each_member's_sign": {"agree": 4, "disagree": 0}, "on_each_pair's_order": {"agree": 3, "disagree": 1, "too_close_to_tell": 2}}, "HSE06-D3(BJ) against r²SCAN+rVV10": {"on_each_member's_sign": {"agree": 4, "disagree": 0}, "on_each_pair's_order": {"agree": 3, "disagree": 0, "too_close_to_tell": 3}, "mean_difference": 0.1, "mean_absolute_difference_as_percent_of_the_mean_size": 33.3, "mean_absolute_difference_in_changes_between_members_as_percent_of_their_mean_size": 36.1}, "rev-vdW-DF2 against r²SCAN+rVV10": {"on_each_member's_sign": {"agree": 4, "disagree": 0}, "on_each_pair's_order": {"agree": 3, "disagree": 0, "too_close_to_tell": 3}, "mean_difference": -0.005, "mean_absolute_difference_as_percent_of_the_mean_size": 6.7, "mean_absolute_difference_in_changes_between_members_as_percent_of_their_mean_size": 13.9}, "ωB97M-V against r²SCAN+rVV10": {"on_each_member's_sign": {"agree": 3, "disagree": 0}, "on_each_pair's_order": {"agree": 2, "disagree": 0, "too_close_to_tell": 1}, "mean_difference": 0.13, "mean_absolute_difference_as_percent_of_the_mean_size": 37.9, "mean_absolute_difference_in_changes_between_members_as_percent_of_their_mean_size": 6.5}, "CCSD(T) on a cluster against r²SCAN+rVV10": {"on_each_member's_sign": {"agree": 4, "disagree": 0}, "on_each_pair's_order": {"agree": 3, "disagree": 0, "too_close_to_tell": 3}, "mean_difference": 0.182, "mean_absolute_difference_as_percent_of_the_mean_size": 60.8, "mean_absolute_difference_in_changes_between_members_as_percent_of_their_mean_size": 16.0}, "RPBE against r²SCAN+rVV10": {"on_each_member's_sign": {"agree": 4, "disagree": 0}, "on_each_pair's_order": {"agree": 3, "disagree": 0, "too_close_to_tell": 3}, "mean_difference": 0.075, "mean_absolute_difference_as_percent_of_the_mean_size": 25.0, "mean_absolute_difference_in_changes_between_members_as_percent_of_their_mean_size": 38.9}}}, {"quantity": "the saddle's energy from the gas, in eV", "methods_and_checks": ["Plane-wave PAW DFT on slabs in the DFT code, with no zero-point terms. A learned potential proposed the structures, r²SCAN+rVV10 converged them, and any other method is a single point on those. This sort of step missed our check against measurements. Against 3 measured activation energies for an H atom to take hydrogen from silicon or diamond, with zero-point terms added and the lowest of our mechanisms for each, r²SCAN+rVV10 was off by 0.15 eV on average (131% of their mean size), and too low in each. Most of that error is diamond's, as silicon has almost no barrier. RPBE has no dispersion term, so can put a state that dispersion binds, as it does a large adsorbed molecule, far too high. The methods' agreement is therefore also counted without it. A value “on a cluster” is a hybrid's on the slab, corrected to the named method on a cluster that is cut from it, and so isn't independent of that hybrid's."], "members": [{"member": "(000-1) with bilayer steps, at a surface Si atom at a step's edge", "note": "Its own record lists a doubt.", "r²SCAN+rVV10": -0.06, "CCSD(T) on a cluster": 0.14, "HSE06-D3(BJ)": -0.17, "rev-vdW-DF2": -0.16, "RPBE": 0.21, "ωB97M-V": 0.07}, {"member": "(0001) with bilayer steps, at a surface C atom at a step's edge", "note": "Its own record lists a doubt.", "r²SCAN+rVV10": 0.44, "CCSD(T) on a cluster": 0.56, "HSE06-D3(BJ)": 0.35, "rev-vdW-DF2": 0.36, "RPBE": 0.84, "ωB97M-V": 0.54}, {"member": "(0001), at a surface Si atom", "note": "Its own record lists a doubt.", "r²SCAN+rVV10": 0.03, "CCSD(T) on a cluster": 0.17, "HSE06-D3(BJ)": -0.08, "rev-vdW-DF2": -0.06, "RPBE": 0.24, "ωB97M-V on a cluster": 0.1}, {"member": "(11-20), at a surface Si atom", "note": "Its own record lists a doubt.", "r²SCAN+rVV10": -0.01, "CCSD(T) on a cluster": 0.21, "HSE06-D3(BJ)": -0.1, "rev-vdW-DF2": -0.1, "RPBE": 0.21, "ωB97M-V": 0.14}], "agreement": {"margin": 0.03, "all methods but CCSD(T) on a cluster and RPBE and ωB97M-V on a cluster": {"on_each_member's_sign": {"agree": 1, "disagree": 2, "too_close_to_tell": 1}, "on_each_pair's_order": {"agree": 5, "disagree": 0, "too_close_to_tell": 1}}, "all methods": {"on_each_member's_sign": {"agree": 1, "disagree": 3}, "on_each_pair's_order": {"agree": 3, "disagree": 1, "too_close_to_tell": 2}}, "HSE06-D3(BJ) against r²SCAN+rVV10": {"on_each_member's_sign": {"agree": 2, "disagree": 0, "too_close_to_tell": 2}, "on_each_pair's_order": {"agree": 5, "disagree": 0, "too_close_to_tell": 1}, "mean_difference": -0.1, "mean_absolute_difference_as_percent_of_the_mean_size": 74.1, "mean_absolute_difference_in_changes_between_members_as_percent_of_their_mean_size": 5.2}, "rev-vdW-DF2 against r²SCAN+rVV10": {"on_each_member's_sign": {"agree": 2, "disagree": 0, "too_close_to_tell": 2}, "on_each_pair's_order": {"agree": 6, "disagree": 0}, "mean_difference": -0.09, "mean_absolute_difference_as_percent_of_the_mean_size": 66.7, "mean_absolute_difference_in_changes_between_members_as_percent_of_their_mean_size": 3.9}, "ωB97M-V against r²SCAN+rVV10": {"on_each_member's_sign": {"agree": 1, "disagree": 1, "too_close_to_tell": 1}, "on_each_pair's_order": {"agree": 3, "disagree": 0}, "mean_difference": 0.127, "mean_absolute_difference_as_percent_of_the_mean_size": 74.5, "mean_absolute_difference_in_changes_between_members_as_percent_of_their_mean_size": 10.0}, "CCSD(T) on a cluster against r²SCAN+rVV10": {"on_each_member's_sign": {"agree": 1, "disagree": 1, "too_close_to_tell": 2}, "on_each_pair's_order": {"agree": 4, "disagree": 1, "too_close_to_tell": 1}, "mean_difference": 0.17, "mean_absolute_difference_as_percent_of_the_mean_size": 125.9, "mean_absolute_difference_in_changes_between_members_as_percent_of_their_mean_size": 23.4}, "RPBE against r²SCAN+rVV10": {"on_each_member's_sign": {"agree": 1, "disagree": 1, "too_close_to_tell": 2}, "on_each_pair's_order": {"agree": 3, "disagree": 0, "too_close_to_tell": 3}, "mean_difference": 0.275, "mean_absolute_difference_as_percent_of_the_mean_size": 203.7, "mean_absolute_difference_in_changes_between_members_as_percent_of_their_mean_size": 40.3}}}, {"quantity": "the adsorption energy, in eV", "methods_and_checks": ["Plane-wave PAW DFT on slabs in the DFT code, with no zero-point terms. A learned potential proposed the structures, r²SCAN+rVV10 converged them, and any other method is a single point on those. This sort of step missed our check against measurements. Against 3 measured activation energies for an H atom to take hydrogen from silicon or diamond, with zero-point terms added and the lowest of our mechanisms for each, r²SCAN+rVV10 was off by 0.15 eV on average (131% of their mean size), and too low in each. Most of that error is diamond's, as silicon has almost no barrier. RPBE has no dispersion term, so can put a state that dispersion binds, as it does a large adsorbed molecule, far too high. The methods' agreement is therefore also counted without it. A value “on a cluster” is a hybrid's on the slab, corrected to the named method on a cluster that is cut from it, and so isn't independent of that hybrid's."], "members": [{"member": "(000-1) with bilayer steps, at a surface Si atom at a step's edge", "note": "Its own record lists a doubt.", "r²SCAN+rVV10": -0.21, "CCSD(T) on a cluster": -0.22, "HSE06-D3(BJ)": -0.35, "rev-vdW-DF2": -0.24, "RPBE": 0.09, "ωB97M-V": -0.24}, {"member": "(0001) with bilayer steps, at a surface C atom at a step's edge", "note": "Its own record lists a doubt.", "r²SCAN+rVV10": -0.21, "CCSD(T) on a cluster": -0.24, "HSE06-D3(BJ)": -0.34, "rev-vdW-DF2": -0.24, "RPBE": 0.08, "ωB97M-V": -0.24}, {"member": "(0001), at a surface Si atom", "note": "Its own record lists a doubt.", "r²SCAN+rVV10": -0.14, "CCSD(T) on a cluster": -0.21, "HSE06-D3(BJ)": -0.24, "rev-vdW-DF2": -0.16, "RPBE": 0.06, "ωB97M-V on a cluster": -0.21}, {"member": "(11-20), at a surface Si atom", "note": "Its own record lists a doubt.", "r²SCAN+rVV10": -0.19, "CCSD(T) on a cluster": -0.2, "HSE06-D3(BJ)": -0.3, "rev-vdW-DF2": -0.21, "RPBE": 0.07, "ωB97M-V": -0.2}], "agreement": {"margin": 0.03, "all methods but CCSD(T) on a cluster and RPBE and ωB97M-V on a cluster": {"on_each_member's_sign": {"agree": 4, "disagree": 0}, "on_each_pair's_order": {"agree": 3, "disagree": 0, "too_close_to_tell": 3}}, "all methods": {"on_each_member's_sign": {"agree": 0, "disagree": 4}, "on_each_pair's_order": {"agree": 0, "disagree": 0, "too_close_to_tell": 6}}, "HSE06-D3(BJ) against r²SCAN+rVV10": {"on_each_member's_sign": {"agree": 4, "disagree": 0}, "on_each_pair's_order": {"agree": 3, "disagree": 0, "too_close_to_tell": 3}, "mean_difference": -0.12, "mean_absolute_difference_as_percent_of_the_mean_size": 64.0, "mean_absolute_difference_in_changes_between_members_as_percent_of_their_mean_size": 60.9}, "rev-vdW-DF2 against r²SCAN+rVV10": {"on_each_member's_sign": {"agree": 4, "disagree": 0}, "on_each_pair's_order": {"agree": 3, "disagree": 0, "too_close_to_tell": 3}, "mean_difference": -0.025, "mean_absolute_difference_as_percent_of_the_mean_size": 13.3, "mean_absolute_difference_in_changes_between_members_as_percent_of_their_mean_size": 17.4}, "ωB97M-V against r²SCAN+rVV10": {"on_each_member's_sign": {"agree": 3, "disagree": 0}, "on_each_pair's_order": {"agree": 0, "disagree": 0, "too_close_to_tell": 3}, "mean_difference": -0.0233, "mean_absolute_difference_as_percent_of_the_mean_size": 11.5, "mean_absolute_difference_in_changes_between_members_as_percent_of_their_mean_size": null}, "CCSD(T) on a cluster against r²SCAN+rVV10": {"on_each_member's_sign": {"agree": 4, "disagree": 0}, "on_each_pair's_order": {"agree": 0, "disagree": 0, "too_close_to_tell": 6}, "mean_difference": -0.03, "mean_absolute_difference_as_percent_of_the_mean_size": 16.0, "mean_absolute_difference_in_changes_between_members_as_percent_of_their_mean_size": 87.0}, "RPBE against r²SCAN+rVV10": {"on_each_member's_sign": {"agree": 0, "disagree": 4}, "on_each_pair's_order": {"agree": 0, "disagree": 0, "too_close_to_tell": 6}, "mean_difference": 0.263, "mean_absolute_difference_as_percent_of_the_mean_size": 140.0, "mean_absolute_difference_in_changes_between_members_as_percent_of_their_mean_size": 143.5}}}, {"quantity": "the reaction energy, in eV", "methods_and_checks": ["Plane-wave PAW DFT on slabs in the DFT code, with no zero-point terms. A learned potential proposed the structures, r²SCAN+rVV10 converged them, and any other method is a single point on those. This sort of step missed our check against measurements. Against 3 measured activation energies for an H atom to take hydrogen from silicon or diamond, with zero-point terms added and the lowest of our mechanisms for each, r²SCAN+rVV10 was off by 0.15 eV on average (131% of their mean size), and too low in each. Most of that error is diamond's, as silicon has almost no barrier. RPBE has no dispersion term, so can put a state that dispersion binds, as it does a large adsorbed molecule, far too high. The methods' agreement is therefore also counted without it. A value “on a cluster” is a hybrid's on the slab, corrected to the named method on a cluster that is cut from it, and so isn't independent of that hybrid's."], "members": [{"member": "(000-1) with bilayer steps, at a surface Si atom at a step's edge", "note": "Its own record lists a doubt.", "r²SCAN+rVV10": -0.1, "CCSD(T) on a cluster": -0.04, "HSE06-D3(BJ)": -0.06, "rev-vdW-DF2": -0.14, "RPBE": -0.2, "ωB97M-V": -0.03}, {"member": "(0001) with bilayer steps, at a surface C atom at a step's edge", "note": "Its own record lists a doubt.", "r²SCAN+rVV10": 0.42, "CCSD(T) on a cluster": 0.51, "HSE06-D3(BJ)": 0.5, "rev-vdW-DF2": 0.43, "RPBE": 0.37, "ωB97M-V": 0.48}, {"member": "(0001), at a surface Si atom", "note": "Its own record lists a doubt.", "r²SCAN+rVV10": -0.08, "CCSD(T) on a cluster": -0.01, "HSE06-D3(BJ)": -0.04, "rev-vdW-DF2": -0.11, "RPBE": -0.17, "ωB97M-V on a cluster": 0.0}, {"member": "(11-20), at a surface Si atom", "note": "Its own record lists a doubt.", "r²SCAN+rVV10": -0.09, "CCSD(T) on a cluster": -0.04, "HSE06-D3(BJ)": -0.05, "rev-vdW-DF2": -0.13, "RPBE": -0.19, "ωB97M-V": -0.02}], "agreement": {"margin": 0.03, "all methods but CCSD(T) on a cluster and RPBE and ωB97M-V on a cluster": {"on_each_member's_sign": {"agree": 2, "disagree": 0, "too_close_to_tell": 2}, "on_each_pair's_order": {"agree": 3, "disagree": 0, "too_close_to_tell": 3}}, "all methods": {"on_each_member's_sign": {"agree": 1, "disagree": 0, "too_close_to_tell": 3}, "on_each_pair's_order": {"agree": 3, "disagree": 0, "too_close_to_tell": 3}}, "HSE06-D3(BJ) against r²SCAN+rVV10": {"on_each_member's_sign": {"agree": 4, "disagree": 0}, "on_each_pair's_order": {"agree": 3, "disagree": 0, "too_close_to_tell": 3}, "mean_difference": 0.05, "mean_absolute_difference_as_percent_of_the_mean_size": 29.0, "mean_absolute_difference_in_changes_between_members_as_percent_of_their_mean_size": 7.6}, "rev-vdW-DF2 against r²SCAN+rVV10": {"on_each_member's_sign": {"agree": 4, "disagree": 0}, "on_each_pair's_order": {"agree": 3, "disagree": 0, "too_close_to_tell": 3}, "mean_difference": -0.025, "mean_absolute_difference_as_percent_of_the_mean_size": 17.4, "mean_absolute_difference_in_changes_between_members_as_percent_of_their_mean_size": 10.2}, "ωB97M-V against r²SCAN+rVV10": {"on_each_member's_sign": {"agree": 1, "disagree": 0, "too_close_to_tell": 2}, "on_each_pair's_order": {"agree": 2, "disagree": 0, "too_close_to_tell": 1}, "mean_difference": 0.0667, "mean_absolute_difference_as_percent_of_the_mean_size": 32.8, "mean_absolute_difference_in_changes_between_members_as_percent_of_their_mean_size": 1.9}, "CCSD(T) on a cluster against r²SCAN+rVV10": {"on_each_member's_sign": {"agree": 3, "disagree": 0, "too_close_to_tell": 1}, "on_each_pair's_order": {"agree": 3, "disagree": 0, "too_close_to_tell": 3}, "mean_difference": 0.0675, "mean_absolute_difference_as_percent_of_the_mean_size": 39.1, "mean_absolute_difference_in_changes_between_members_as_percent_of_their_mean_size": 8.3}, "RPBE against r²SCAN+rVV10": {"on_each_member's_sign": {"agree": 4, "disagree": 0}, "on_each_pair's_order": {"agree": 3, "disagree": 0, "too_close_to_tell": 3}, "mean_difference": -0.085, "mean_absolute_difference_as_percent_of_the_mean_size": 49.3, "mean_absolute_difference_in_changes_between_members_as_percent_of_their_mean_size": 10.2}}}]}